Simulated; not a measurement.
{"formula": "AgRhMo2O8", "space_group": "P-3m1", "property": "band gap under pressure", "method": {"name": "r²SCAN, from cells of slightly less and more volume with the shape and atoms relaxed, at 0 K", "program": "dft", "known_error": "In our tests of r²SCAN on nine mostly stiff crystals without moments, the gap's dE/d ln V was on average 1.0 eV from the measured one and its dE/dP 7 meV per GPa, though a soft crystal's error per GPa can be many times that."}, "notes": ["The remaining notes are on the crystal's structure and ground state.", "r²SCAN puts Cu's and Ag's filled d levels too high, so such a compound's gap is typically 0.8 to 1.5 eV too narrow, and can close."], "caution": "Some of these results are doubtful; see the notes after them.", "values": {"gap_slope_with_pressure_meV_per_GPa": -0.7, "gap_slope_with_log_volume_eV": 0.04, "least_direct_gap_slope_with_log_volume_eV": 0.17, "hydrostatic_bulk_modulus_GPa": 63.4}, "structure": {"cell": {"a": 5.683, "c": 6.39}, "sites": [["Ag", "1a", 0, 0, 0], ["Rh", "1b", 0, 0, 0.5], ["Mo", "2d", "1/3", "2/3", 0.2257], ["O", "2d", "1/3", "2/3", 0.9572], ["O", "6i", 0.1607, 0.8393, 0.3119]], "relaxed_in": "r²SCAN", "starting_structure": "a calculated one from the Alexandria database"}, "ground_state": {"method": "r²SCAN", "program": "dft", "energy_above_hull_meV_per_atom": 49, "band_gap_eV": 1.92, "magnetic_order": "none"}, "notes_on_the_results": {"notes": ["With 2% less and more volume (steps of 0.02 in ln V), and the shape and atoms relaxed, the pressure changes by +1.36 and −1.18 GPa, which is a bulk modulus of 63.4 GPa. Each 1% of volume changes a by 0.15% and c by 0.70%.", "The r²SCAN gap changes by −1 meV when squeezed and by +1 meV when stretched, so dE/d ln V is 0.04 eV and dE/dP is −0.7 meV per GPa.", "The least direct gap changes by −3 meV when squeezed and by +4 meV when stretched, so its dE/d ln V is 0.17 eV and its dE/dP is −2.7 meV per GPa.", "A small strain leads to a lower energy, so the structure may be unstable, and these results are for it with its symmetry kept.", "A slope of under 1 eV in the volume is within the method's error, so even its sign is unsure."]}, "run_times": {"this_property": ["r²SCAN relaxation in a fixed cell, 5 runs (12 atoms, 288 k-points): from 8 s (2 steps) to 21 s (4 steps) on 16 vCPUs (AMD EPYC), summing to 61 s.", "r²SCAN single point with band energies, 3 runs (12 atoms, 4×4×4 k-mesh, bands at 53 k-points): 8 to 14 s each on 4 vCPUs (AMD EPYC), summing to 35 s.", "Together these used 19 vCPU-minutes."]}}